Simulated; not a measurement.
{"property": "capture of carriers at a defect's level", "host": "monoclinic HfO₂", "formula": "HfO2", "space_group": "P2_1/c", "defect": "Sr on a site of Hf next to a vacancy of O", "symbol": "Sr_Hf–v_O", "level": "(+2/+1)", "lies_on": "site 2 of O's 2 kinds (3 Hf at a mean 2.08 Å in the crystal)", "method": "Every value is calculated by DFT, and not measured, in our plane-wave PAW DFT code. Each is under its method's name: the screened hybrid HSE06; DD-r²SCAN, which is r²SCAN with a share of 1/ε∞ = 0.22 of unscreened exact exchange; the middle-range hybrid HISS; or plain r²SCAN, whose gap is too narrow. The cell has 144 sites, on r²SCAN's lattice, with one mean-value k-point and smooth cutoffs centred on 510 eV (HSE06 and HISS) and 540 eV (DD-r²SCAN and r²SCAN). Each charge's start came from a search of many sites, shapes and spins in r²SCAN and HSE06, on an earlier build. HSE06 relaxed those starts. To find two states that a downhill path joins, one charge's structure is then given the other charge and relaxed. Each method relaxed both states at those spins, and followed each along the line through the minima, with closed shells kept unpolarised. Lower electronic states were searched for at both minima's structures, and not at the other points. The points take a looser SCF tolerance than the default, which moved a test's energy by under 0.2 meV. Where the carrier leaves its orbital on the defect, the difference of the two curves is extended as a straight line. Levels have Kumagai and Oba's correction (Phys. Rev. B 89, 195205), and count from that method's own band edges. The ions beyond the cell are added, as a second vibration that a point charge displaces, to the relaxation energies, Huang–Rhys factors, light, barriers and cross-sections. Cross-sections follow Alkauskas, Yan and Van de Walle (Phys. Rev. B 90, 075202), on each method's anharmonic curves. All take HSE06's electron–phonon coupling with the bands within 26 meV of the edge, uncorrected for the cell's charge, and a point charge's Sommerfeld factor at HSE06's harmonic mean mass. That analysis is by our own code. There is no spin–orbit coupling, dispersion term, vibrational entropy or narrowing of the gap by vibrations.", "lab_check": {"result": "This kind missed most of the marks that were set before it was compared with measurements. Only its levels passed. The figures are HSE06's, mostly for Si, Ge and GaN, and no gate oxide or silicon nitride was checked.", "levels": "Passed in HSE06 and DD-r²SCAN, and missed in the other two. 55 of 57 were found, and missed by 0.13 eV on average (10% of the gap), and by up to 0.67. DD-r²SCAN's missed by 0.13, HISS's by 0.18 and r²SCAN's by 0.28. Differences within a host missed by 0.14 eV, which is 90% of their mean size, though those over 0.2 eV had the right sign in 93% of pairs. The only three in oxides (Ga₂O₃ and ZnO) were all about 0.4 eV too shallow (34 to 71% of their depth). HSE06's gaps of GaN and AlN are 8% too narrow, and the other hybrids' 5 to 16% too wide. Oxides' gaps may be further off.", "relaxation_energies": "Missed. 20 were too large by 0.17 eV on average (53% of the measured mean), as an offset and not a factor, and the other hybrids' were larger still. In GaN about 0.07 eV of that comes from how the measured ones are defined. Changes within a host were good to 28%, and those over 0.1 eV had the right sign in 96% of pairs. Ten phonon energies were 37% too low, largely as they leave out the ions beyond the cell.", "light": "Missed. All 16 energies were too low, by 0.45 eV on average (17%; DD-r²SCAN's missed by 12% and HISS's by 11%) and by up to 1.3 in ZnO, though changes over 0.2 eV within a host all had the right sign. Ten widths in GaN were within 11% on average, but their order was unreliable.", "cross_sections": "Missed badly. 30 of 44 got a value. The 16 that release under three times their relaxation energy were off by a median factor of 10, and by up to 10⁵. The other 14 were off by a median factor of about 6,000, and by up to 10¹⁰ or more, nearly all too low, as were all 7 at attractive centres.", "barriers": "Missed. The cross-sections' own had a value for only 11, which missed by 0.02 eV on average, or as much as their size. Of the 16 classical barriers on the curves, 8 were under 0.1 eV, and the rest were 0.12 to 2.3 eV. So a high barrier or a small cross-section here doesn't show that the real capture is slow."}, "known_error": "A random sample, of 69 levels of 25 defects, was repeated in HSE06 in a cell about twice as large, at one k-point. In gaps over 2 eV the levels moved by 0.3% of the gap on average, the relaxation energies by 1.5% of their mean and the barriers by 5% of theirs. In narrower gaps those were 1.3%, 7% and 27%, the last mostly in a few cases. Cross-sections typically moved under twofold, but at worst by over 10⁵ (in Ge). By the later, fuller set of those repeats, about one in nine distances between the minima, and one in seven Huang–Rhys factors, moved by 10% or more. Searching 26 crossings in all coordinates changed their barriers by about 20% of their mean, and lowered 5 by over 0.1 eV. In a small cell, VASP's HSE06 repeated 172 sums of the two relaxation energies to 0.3% of their mean in the wider gaps, and to 0.5% in the narrower. In one more it ended in another electronic state, and was 55% higher. A barrier that rests on an extended curve is rough. Searching 61 defects again, with three times the random moves, found a lower state at 7 of their 183 stable charges (4%).", "definitions": "Q is the mass-weighted distance along the straight line from the higher charge's minimum (x = 0) to the lower's (x = 1). A charge's relaxation energy is its energy at the other's structure above its own minimum. Its phonon energy is from the cell's curvature along Q about that minimum, and its Huang–Rhys factor counts the phonons in its relaxation. A barrier on the curves is the least classical energy at which the two states meet, with the carrier at its band's edge. Tunnelling or a crossing off the line can make a real activation energy far lower, and a repulsive centre's field adds to it. Marcus's is (released − λ)²/4λ, for the mean relaxation energy λ, where the two are within twofold. A capture is inverted if it releases more than the final charge's relaxation energy. Light's energies are vertical ones, between the level and that band's edge. They're given where they lie in the gap and both charges keep the carrier on the defect, and don't show that it glows. A width is at half height, for a Gaussian. It takes one vibration along the line for all those in the cell, and so is narrower than they would give wherever soft and stiff ones both take part. A cross-section is for direct capture by many phonons alone, into one final structure, and is the coefficient over √(3kT/m), with the density-of-states mass. It leaves out capture through excited or hydrogen-like states, other vibrations, Auger capture and light, so a real one can be far larger. The carrier is taken to be in its band, though many oxides trap holes by themselves. A host's atom between the sites, with an empty site beside it, has sometimes just swung aside by about 1 Å, with its bonds whole. A small v is a vacancy.", "notes_with_values_in_HSE06_unless_they_name_another_method": ["In this host HSE06 traps a hole with no defect, about 0.11 eV from its band's edge. So a defect binds one only by as much as its level is deeper than that.", "Some of these results are doubtful; see the notes after them."], "band_gap_eV": {"HSE06": 5.72, "DD-r²SCAN": 6.58, "HISS": 6.58, "r²SCAN": 4.59}, "level_above_valence_band_eV": {"HSE06": 0.29, "DD-r²SCAN": 0.78, "HISS": 0.77, "r²SCAN": -0.18}, "distance_between_the_minima_u½Å": {"HSE06": 5.47, "DD-r²SCAN": 5.68, "HISS": 6.06, "r²SCAN": 3.2}, "longest_move_of_an_atom_Å": {"HSE06": 0.27, "DD-r²SCAN": 0.18, "HISS": 0.27, "r²SCAN": 0.27}, "part_of_each_relaxation_energy_from_ions_beyond_the_cell_eV": 0.28, "states": [{"charge": 2, "net_spin_μB": 0, "structure_in_HSE06": "One Sr lies 0.36 Å from a 7-fold site of Hf, with 7 O at 2.27 to 2.92 Å. A 3-fold site of O is empty, 1.80 Å from the Sr."}, {"charge": 1, "net_spin_μB": 1, "structure_in_HSE06": "One Sr lies on a 7-fold site of Hf, with 7 O at 2.29 to 3.07 Å. A 3-fold site of O is empty, 1.81 Å from the Sr.", "relaxation_energy_eV": {"HSE06": 1.25, "DD-r²SCAN": 1.52, "HISS": 1.63, "r²SCAN": 0.4}}], "electron_capture": {"reaction": "Sr_Hf–v_O(+2) + e⁻ → Sr_Hf–v_O(+1)", "centre": "attractive", "energy_released_eV": {"HSE06": 5.43, "DD-r²SCAN": 5.8, "HISS": 5.81, "r²SCAN": 4.76}, "emitted_light_eV": {"HSE06": 4.18, "DD-r²SCAN": 4.28, "HISS": 4.18, "r²SCAN": 4.37}}, "hole_capture": {"reaction": "Sr_Hf–v_O(+1) + h⁺ → Sr_Hf–v_O(+2)", "centre": "repulsive", "energy_released_eV": {"HSE06": 0.29, "DD-r²SCAN": 0.78, "HISS": 0.77, "r²SCAN": -0.18}, "absorbed_light_that_frees_the_carrier_eV": {"HSE06": 1.54, "DD-r²SCAN": 2.3, "HISS": 2.4, "r²SCAN": 0.22}}, "agreement_between_methods": {"the_level_lies": {"in the gap's lower half": "HSE06, DD-r²SCAN and HISS", "outside the gap": "r²SCAN"}}, "atoms_in_HSE06": {"orbital_that_takes_the_carrier": "By Löwdin's projections at x = 0 and one k-point, which can make like atoms differ, it has 72% on O11 (mostly p) and 16% on O3 (mostly p), and 7% on the half of the atoms that is furthest from the defect.", "bonds_and_near_distances_that_change_most_Å_from_+2_to_+1": ["O3–O11 2.23 → 2.40", "Hf6–O6 2.209 → 2.033", "O4–Sr1 2.915 → 3.075", "Hf3–O11 2.323 → 2.170", "Hf2–Sr1 3.540 → 3.390", "Hf4–O2 2.069 → 2.217", "Hf5–O12 2.145 → 2.291", "O11–Hf7 2.144 → 2.003", "Hf1–Sr1 3.806 → 3.859", "Hf2–Hf1 3.780 → 3.834"], "shortest_distances_between_a_vacancy's_neighbours_Å": ["Hf–Sr 3.54 → 3.39 (3.31 in the perfect crystal)", "Hf–Hf 3.78 → 3.83 (3.41 in the perfect crystal)", "Hf–Sr 3.81 → 3.86 (3.91 in the perfect crystal)"], "columns": "atom | place at x = 0, in Å from the defect's middle | move to x = 1, in Å | moments at x = 0 and 1, in μB | Bader charges likewise", "nearest_atoms": ["Sr1 | -0.77 0.41 -0.22 | 0.00 0.07 0.09 | -0.01 0.03 | 1.61 1.61", "O1 | 2.79 -0.88 1.01 | -0.10 0.05 -0.02 | 0.00 0.00 | -1.43 -1.44", "O2 | 0.27 2.34 -0.78 | -0.09 0.21 0.14 | 0.03 0.67 | -1.34 -0.91", "Hf1 | 2.06 -2.11 -0.59 | 0.00 0.01 0.00 | 0.00 0.00 | 2.73 2.73", "O3 | -1.96 -1.00 -1.68 | 0.19 0.05 0.08 | -0.18 0.00 | -1.29 -1.39", "O4 | 1.01 -1.00 -2.05 | 0.05 -0.04 -0.03 | 0.00 0.00 | -1.40 -1.40", "Hf2 | 1.70 0.29 2.31 | -0.15 0.05 0.02 | 0.00 0.00 | 2.71 2.71", "O5 | -2.15 -1.01 1.18 | 0.01 0.01 -0.01 | 0.00 0.01 | -1.40 -1.39", "O6 | -0.04 1.32 1.92 | -0.07 -0.02 0.07 | 0.73 0.00 | -0.87 -1.35", "O7 | -2.11 1.78 -1.78 | 0.02 0.00 0.00 | 0.00 0.00 | -1.40 -1.40", "O8 | -2.54 1.83 1.03 | -0.04 -0.01 -0.03 | 0.00 0.00 | -1.40 -1.40", "O9 | 0.32 -1.14 2.70 | 0.04 -0.13 0.05 | 0.10 0.00 | -1.33 -1.38", "O10 | 0.16 -2.85 -0.66 | 0.03 -0.03 0.00 | 0.00 0.00 | -1.38 -1.38", "Hf3 | -3.26 -1.99 -0.39 | 0.02 0.05 -0.10 | 0.00 0.00 | 2.77 2.77", "Hf4 | -0.47 2.87 -2.63 | -0.06 0.03 -0.07 | 0.00 0.01 | 2.77 2.77", "Hf5 | -2.70 0.35 -3.16 | -0.05 -0.12 0.08 | 0.00 0.00 | 2.77 2.77", "Hf6 | -1.47 2.87 2.58 | 0.09 -0.08 -0.03 | 0.01 0.00 | 2.78 2.77", "O11 | -4.07 -1.10 -2.37 | 0.04 -0.11 0.01 | -0.69 0.00 | -0.90 -1.35", "O12 | -1.63 1.78 -4.35 | -0.01 0.01 0.01 | 0.00 0.00 | -1.40 -1.40", "Hf7 | -5.75 -2.41 -2.68 | 0.09 0.06 0.01 | -0.01 0.00 | 2.76 2.77", "O13 | -4.45 -3.80 -3.38 | 0.01 -0.04 -0.04 | -0.01 0.01 | -1.35 -1.36"]}, "host_crystal": {"primitive_cell_Å": ["5.1136 0.0000 -0.0068", "0.0000 5.1816 0.0000", "-0.8647 0.0000 5.2237"], "supercell_matrix": [[-1, 2, -1], [1, 2, 1], [2, -1, -1]], "nearest_image_Å": 12.4, "means_over_directions_in_r²SCAN": {"optical_permittivity": 4.55, "static_permittivity": 17.6, "mean_longitudinal_optical_phonon_meV": 83}, "masses_of_one_band_and_valley_in_HSE06": {"electron": {"density_of_states": 1.6, "harmonic_mean": 1.3}, "hole": {"density_of_states": 3.1, "harmonic_mean": 2.7}}}, "notes_on_the_results": {"notes_with_values_in_HSE06_unless_they_name_another_method": ["This Sr_Hf–v_O(+2) lies 0.78 eV above the lowest that was found at that charge, and so is metastable. The level between the two charges' lowest states is at 1.08 eV from the valence band's edge.", "Sr_Hf–v_O(+2) has opposed moments, and may be a broken-symmetry stand-in for its true spin state.", "Sr_Hf–v_O(+1) is never the lowest charge (a negative U), by at least 0.29 eV: +2 and 0 are equal at 0.78 eV from the valence band's edge.", "In HSE06, DD-r²SCAN, HISS and r²SCAN the two states didn't keep one localised orbital and their own minima along the line, so there are no curves.", "In HISS an atom ended over 0.25 Å from its start, so the values are for another structure than HSE06's.", "In r²SCAN the level lies outside the gap, so one of the two charges would give up its carrier to a band.", "With no defect, this host traps two holes in HSE06 as an O–O bond, and this level is little deeper than that, if at all. "]}, "run_times": ["HSE06 relaxation and search for lower electronic states in our DFT code, 4 runs (143 atoms): 31 to 151 s each on one H100.", "HSE06 in our DFT code: both charges' relaxations, the points of both curves, and the searches for lower electronic states (143 atoms): 360 s on one H100.", "HSE06 relaxation of the perfect supercell, and band edges in the primitive cell, in our DFT code (144 atoms): 19 s on one H200.", "HSE06 electron–phonon couplings with the band edges in our DFT code (143 atoms): 136 s on one H100.", "DD-r²SCAN in our DFT code: both charges' relaxations, the points of both curves, and the searches for lower electronic states (143 atoms): 538 s on one H100.", "DD-r²SCAN relaxation of the perfect supercell, and band edges in the primitive cell, in our DFT code (144 atoms): 17 s on one H200.", "HISS in our DFT code: both charges' relaxations, the points of both curves, and the searches for lower electronic states (143 atoms): 475 s on one H100.", "HISS relaxation of the perfect supercell, and band edges in the primitive cell, in our DFT code (144 atoms): 49 s on one H200.", "r²SCAN in our DFT code: both charges' relaxations, the points of both curves, and the searches for lower electronic states (143 atoms): 1,995 s on 32 vCPUs (AMD EPYC 9755).", "r²SCAN relaxation of the perfect supercell, and band edges in the primitive cell, in our DFT code (144 atoms): 20 s on 32 vCPUs (AMD EPYC)."]}